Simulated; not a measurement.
{"formula": "C11H15BF2", "space_group": "P-1", "property": "Bader charges", "method": {"name": "r²SCAN+rVV10, with Bader's analysis of the density", "program": "our DFT code", "known_error": "In our tests on over 100 crystals, our DFT code's and VASP's mean charges of an element differed by 0.01 e in the median, and by about 0.3 e at most, in perchlorates, where our DFT code's match a calculation with all the electrons."}, "notes": ["Sites are numbered by element in the order of the structure's list, and are given only where an element's atoms differ by 0.05 e or more.", "A Bader charge is not an oxidation state: in a salt it's usually smaller, and in an alloy it also counts how the atoms share the space.", "Our own script averages the atoms' charges, and gives any maximum of the density on a bond between two like atoms of a non-metal or metalloid to those atoms.", "The remaining notes are on the crystal's structure and ground state.", "In a crystal of molecules, the gap in r²SCAN+rVV10 was typically 35 to 45% narrower than by G₀W₀ in our tests."], "caution": "The crystal's structure or ground state is in some doubt; see the notes after the results.", "structure": {"cell": {"a": 5.672, "b": 8.977, "c": 10.57, "alpha": 67.92, "beta": 85.69, "gamma": 71.64}, "sites": [["C", "2i", 0.0739, 0.3942, 0.2219], ["C", "2i", 0.0764, 0.8954, 0.7133], ["C", "2i", 0.1003, 0.1365, 0.1873], ["C", "2i", 0.1117, 0.6331, 0.6846], ["C", "2i", 0.1684, 0.5422, 0.192], ["C", "2i", 0.1654, 0.0466, 0.6802], ["C", "2i", 0.1756, 0.2812, 0.1551], ["C", "2i", 0.1819, 0.7802, 0.6493], ["C", "2i", 0.2421, 0.5049, 0.6224], ["C", "2i", 0.3685, 0.3166, 0.0522], ["C", "2i", 0.3705, 0.814, 0.5432], ["H", "2i", 0.0896, 0.1175, 0.7456], ["H", "2i", 0.0844, 0.6464, 0.0967], ["H", "2i", 0.1163, 0.1334, 0.5739], ["H", "2i", 0.1321, 0.5922, 0.2731], ["H", "2i", 0.2271, 0.38, 0.6826], ["H", "2i", 0.1682, 0.5418, 0.5183], ["H", "2i", 0.305, 0.4469, 0.9788], ["H", "2i", 0.3343, 0.9492, 0.4875], ["H", "2i", 0.369, 0.5063, 0.1805], ["H", "2i", 0.3683, 0.0076, 0.6924], ["H", "2i", 0.4396, 0.4922, 0.6153], ["H", "2i", 0.3687, 0.7581, 0.468], ["H", "2i", 0.4134, 0.2343, -0.0056], ["H", "2i", 0.4401, 0.2367, 0.4107], ["H", "2i", 0.458, 0.6987, 0.8983], ["B", "2i", 0.2201, 0.007, 0.1187], ["F", "2i", 0.227, 0.0476, 0.9835], ["F", "2i", 0.328, 0.8437, 0.1909]], "relaxed_in": "r²SCAN+rVV10", "starting_structure": "a measured one from the Crystallography Open Database"}, "values": {"mean_charges_e": {"C": -0.09, "H": 0.03, "B": 2.33, "F": -0.86}, "charges_of_unlike_sites_e": {"C1": -0.02, "C2": -0.02, "C3": -0.76, "C4": -0.03, "C5": -0.02, "C6": -0.02, "C7": -0.03, "C8": -0.02, "C9": -0.02, "C10": -0.03, "C11": -0.03}, "mean_basin_volumes_Å3": {"C": 9.8, "H": 6.2, "B": 2.0, "F": 16.3}}, "ground_state": {"method": "r²SCAN+rVV10", "program": "our DFT code", "energy_above_hull_meV_per_atom": 67, "magnetic_order": "none"}, "notes_on_the_results": {"notes": ["The remaining notes are on the crystal's structure and ground state.", "Its volume ends 8% smaller and its cell's a ends 6% shorter than in the measured structure from which it began. The calculation leaves out thermal and zero-point expansion."]}, "run_times": {"this_property": ["Our DFT code, r²SCAN+rVV10 single point with Bader charges (58 atoms, 108 k-points): 20 s on 16 vCPUs (AMD EPYC)."]}}